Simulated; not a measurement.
{"formula": "Cs2NpTa3O12", "space_group": "R-3m", "property": "effective masses", "method": {"name": "r²SCAN without spin–orbit coupling or phonons, as the bare bands' conductivity masses, averaged over each edge's carriers at 300 K", "program": "The DFT code and BoltzTraP2 26.3.1"}, "notes": ["A carrier's mass is the harmonic mean over directions.", "The distance to the next band is the least at one k-point, among the states within 0.1 eV of the edge.", "A density-of-states mass gives the effective density of states at 300 K, and can lie under the conductivity mass where a band isn't parabolic.", "Values are capped at 50 mₑ. A heavier mass is only rough, and the interpolation's noise can make it far too light.", "In reality an actinide's 5f bands are much changed by spin–orbit coupling and by correlation, which are left out, so the figures for any edge that is made of them are only a rough guide.", "Coordinates of k are in the reciprocal axes of the conventional cell.", "The remaining notes are on the crystal's structure and ground state.", "Where empty 5f levels set the gap, that in r²SCAN can be far narrower than a hybrid functional's, and we haven't tested it against measurement.", "With spin–orbit coupling a gap in r²SCAN is usually too narrow, so it needn't be nearer the real one than the gap without."], "caution": "Some of these results are doubtful; see the notes after them.", "structure": {"cell": {"a": 7.413, "c": 18.787}, "sites": [["Cs", "6c", 0, 0, 0.3859], ["Np", "3a", 0, 0, 0], ["Ta", "9d", 0.5, 0, 0.5], ["O", "18h", 0.1244, 0.8756, 0.1847], ["O", "18h", 0.1271, 0.8729, 0.9378]], "relaxed_in": "r²SCAN", "starting_structure": "a calculated one from the Alexandria database"}, "values": {"electron_mass_mₑ": "over 50", "electron_masses_by_direction_mₑ": {"in the ab plane": "over 50", "along c": "over 50"}, "electron_density_of_states_mass_mₑ": 38, "effective_density_of_conduction_states_at_300_K_per_cm3": 5.8e+21, "conduction_bottom_at": "Γ", "distance_to_the_next_conduction_band_eV": 0.56, "hole_mass_mₑ": 2.8, "hole_masses_by_direction_mₑ": {"in the ab plane": 2.1, "along c": 11}, "hole_density_of_states_mass_mₑ": 11, "effective_density_of_valence_states_at_300_K_per_cm3": 9.4e+20, "valence_top_at": "near k = (0.35, 0.35, 0)", "distance_to_the_next_valence_band_eV": 0.0}, "ground_state": {"method": "r²SCAN", "program": "dft", "energy_above_hull_meV_per_atom": 12, "magnetic_order": "none"}, "notes_on_the_results": {"notes": ["The conduction band comes within 0.02 eV of its bottom at a point near k = (0.35, 0.35, 0) too.", "Electrons, whose edge lies at Γ: 4200 mₑ in the ab plane and 15000 along c, with a harmonic mean of 5600. Their band comes within 0.02 eV of that edge at a point near k = (0.35, 0.35, 0), where the gap counts as direct. Their density-of-states mass, with all bands and valleys, is 37.6 mₑ. At the edge's own wavevector, the next band lies 0.95 eV higher. Among the states within 0.1 eV of the edge, that vertical distance falls to about 0.56 eV.", "With spin–orbit coupling the conduction bottom is at the zone-boundary point k = (0, 0, 1.5), so the electrons' masses may differ from these.", "The gap of these bands, 0.89 eV, is well under HSE06's with spin–orbit coupling, 2.16, so their edges may be other states than the real ones, or have other shapes."], "on_the_method": {"known_error": "We have no test on bands as narrow as its electrons', whose masses depend strongly on the functional, and whose real carriers often hop as small polarons."}}, "run_times": {"this_property": ["r²SCAN single point with band energies, 5 runs (18 atoms, 108 k-points): from 11 s (bands at 32 k-points) to 43 s (bands at 320 k-points) on 16 vCPUs, summing to 2.5 min.", "r²SCAN single point with band energies, 2 runs (18 atoms, 108 k-points): 25 s (bands at 21 k-points) and 25 s (bands at 2 k-points) on 4 vCPUs (Intel Xeon).", "BoltzTraP2, band interpolation and Boltzmann transport (18 atoms, 5 bands, 477 irreducible k-points): 11 s on 4 vCPUs (AMD EPYC).", "Together these used 44 vCPU-minutes."]}}